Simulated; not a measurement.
{"formula": "C12H7N3OS", "space_group": "Cc", "property": "refractive index and optical absorption", "method": {"name": "r²SCAN+rVV10 by independent particles, moved to HSE06's gap, without excitons, local fields, phonons or spin–orbit coupling", "program": "dft", "known_error": "In our tests on three crystals of molecules or rare-gas atoms the refractive index was 6 to 9% too high, partly because their relaxed cells are denser than the measured ones."}, "notes": ["Local fields, which are strong in a molecule or a molecular ion, would lower the index most along its bonds, and can halve the birefringence, though they hardly changed a carbonate's.", "The onsets rest on HSE06's gap, which is too narrow in such crystals, and leave out excitons, which lower a real edge and so take back much of that error, or reverse it. In our two tests, that gap lay 0.3 and 0.4 eV above the measured edge of absorption.", "Coordinates of k are in the reciprocal axes of the conventional cell.", "The remaining notes are on the crystal's structure and ground state.", "In a crystal of molecules, the gap in r²SCAN+rVV10 was typically 35 to 45% narrower than by G₀W₀ in our tests."], "structure": {"cell": {"a": 16.902, "b": 9.311, "c": 6.882, "beta": 103.66}, "sites": [["C", "4a", 0, 0.0442, 0], ["C", "4a", 0.0066, 0.2859, 0.1302], ["C", "4a", 0.0809, 0.0523, 0.9901], ["C", "4a", 0.0875, 0.2957, 0.1207], ["C", "4a", 0.0993, 0.3134, 0.6675], ["C", "4a", 0.1231, 0.1788, 0.0498], ["C", "4a", 0.1851, 0.3024, 0.714], ["C", "4a", 0.2242, 0.3615, 0.5722], ["C", "4a", 0.2337, 0.2437, 0.8868], ["C", "4a", 0.2669, 0.1291, 0.1978], ["C", "4a", 0.3496, 0.1413, 0.1554], ["C", "4a", 0.463, 0.3396, 0.5697], ["H", "4a", 0.1113, 0.0364, 0.4358], ["H", "4a", 0.1228, 0.3919, 0.1669], ["H", "4a", 0.3731, 0.0335, 0.1419], ["H", "4a", 0.3915, 0.1983, 0.2751], ["H", "4a", 0.3998, 0.3482, 0.5767], ["H", "4a", 0.4661, 0.4464, 0.9555], ["H", "4a", 0.4785, 0.1237, 0.687], ["O", "4a", 0.252, 0.0753, 0.3449], ["N", "4a", 0.0293, 0.3281, 0.6146], ["N", "4a", 0.2071, 0.1874, 0.0424], ["N", "4a", 0.2565, 0.41, 0.4562], ["S", "4a", 0.3385, 0.2364, 0.9227]], "relaxed_in": "r²SCAN+rVV10", "starting_structure": "a measured one from the Crystallography Open Database"}, "values": {"refractive_index_at_long_wavelengths": 1.85, "electronic_permittivity": 3.42, "refractive_index_at_589_nm": 1.92, "refractive_index_at_589_nm_by_polarisation": {"along b": 1.78, "at 3° from c": 1.91, "nearly perpendicular to the bc plane": 2.05}, "birefringence_at_long_wavelengths": 0.241, "birefringence_at_589_nm": 0.274, "abbe_number": 16, "onset_of_direct_absorption_at_1_per_μm_eV": 3.91, "onset_above_band_gap_eV": 0.02, "onset_of_direct_absorption_at_10_per_μm_eV": 3.93, "direct_absorption_at_589_nm_per_μm": 0, "efficiency_of_an_ideal_solar_cell_0.5_μm_thick_by_direct_absorption_percent": 0.1}, "ground_state": {"method": "r²SCAN+rVV10", "program": "dft", "energy_above_hull_meV_per_atom": 303, "magnetic_order": "none"}, "notes_on_the_results": {"notes": ["Every transition is moved up by 0.77 eV, which makes the least direct gap 3.91 eV, as in HSE06. The band gap in HSE06 is 3.89 eV, and without phonons nothing is absorbed between the two.", "The transition across r²SCAN+rVV10's least direct gap, at the zone-boundary point k = (1, 0, 0), is allowed: its Kane energy 2|p|²/m is 1.29 eV, as a mean over polarisations.", "Some polarisation reaches 1 per μm at 3.91 eV, and at 4.14 eV all of them do, a spread of 0.23 eV. The first polarisation lies at 41° from c and the last at 32° from a, 85° apart.", "Up to 11 eV, the mean ε₂, smoothed by 0.1 eV, has 6 peaks, of which the lowest in energy and the most prominent are 4.8 at 4.3 eV, 3.7 at 6.2 eV, 3.3 at 6.8 eV and 2.1 at 7.6 eV."]}, "run_times": {"this_property": ["HSE06 single point with band energies (48 atoms, 12 k-points, bands at 3 k-points): 36 s on 16 vCPUs (AMD EPYC).", "r²SCAN+rVV10 single point with independent-particle optics (48 atoms, 32 k-points, 205 bands, k·p interpolation between the k-points): 45 s on 16 vCPUs (AMD EPYC).", "r²SCAN+rVV10 single point with independent-particle optics (48 atoms, 32 k-points, 1 k-point for the optics, 70 empty bands): 40 s on 16 vCPUs (AMD EPYC).", "Together these used 32 vCPU-minutes."]}}